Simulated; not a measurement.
{"formula": "Na2BeSiO4", "space_group": "P2_1/c", "property": "point defect", "of": {"defect": "interstitial H"}, "method": {"name": "r²SCAN supercell at one k-point, searched from several starting structures in PBEsol, corrected for its size, and set against HSE06's band edges", "program": "VASP 6.6.1, with our DFT code for the band edges and the permittivity, and pydefect 0.10.1 for the correction", "known_error": "Hydrogen's levels were 0.07 eV from measured ones on average in eight semiconductors, though in wide gaps it came out deep where a shallow state is also seen; formation energies were 0.5 eV off for Schottky and Frenkel pairs, nearly all in halides, and a like calculation of neutral oxygen vacancies was 0.8 eV off."}, "notes": ["Charges from +1 to −1 were calculated, in a supercell of 128 atoms whose images lie 12.1 Å apart. There, at one mean-value k-point, away from Γ, VASP relaxed eleven defect structures with PBEsol, and then, with r²SCAN, the best at each charge that the defect held. A relaxation stops, often at its first step in the second functional, once it is predicted to gain under 4 meV more in the first or 8 meV in the second, and that gain is counted. One that runs out of steps may have up to 50 meV left. The size correction (after Kumagai and Oba) uses a static permittivity of 4.8 to 7.7 by axis.", "Only its likeliest places were calculated, so a lower one may have been missed. Only the nearest neighbours are listed, so longer bonds may be left out. HSE06 often makes so wide a gap too narrow, by a few tenths of an eV or, in the widest, by over 2 eV, so levels may lie further from one edge or both than is given, and one just inside the true gap may be missed. The edges' error also passes into the formation energies of charged states, and of those with a shallow or localised carrier.", "The remaining notes are on the crystal's structure and ground state.", "The gap in r²SCAN is typically 20 to 30% too narrow, by our tests."], "structure": {"cell": {"a": 7.023, "b": 4.938, "c": 9.896, "beta": 90.03}, "sites": [["Na", "4e", 0.0015, 0.2097, 0.1102], ["Na", "4e", 0.2642, 0.6837, 0.1397], ["Be", "4e", 0.499, 0.6582, 0.412], ["Si", "4e", 0.278, 0.156, 0.3419], ["O", "4e", 0.0605, 0.2354, 0.3756], ["O", "4e", 0.3143, 0.6635, 0.8787], ["O", "4e", 0.3174, 0.207, 0.1807], ["O", "4e", 0.4385, 0.168, 0.9254]], "relaxed_in": "r²SCAN", "starting_structure": "a calculated one from the Materials Project"}, "values": {"host_band_gap_eV": 6.53, "stable_charges": [1, -1], "transition_levels": [{"charges": "+1/-1", "above_valence_band_eV": 4.64, "below_conduction_band_eV": 1.88}], "formation_energy_with_fermi_level_at_valence_band_top_eV": {"+1": -1.78, "0": 3.5, "-1": 7.5}, "formation_energy_with_fermi_level_in_mid_gap_eV": 1.48, "growth_for_these_energies": {"favours_the_defect": "most", "chemical_potentials_from_elements_at_0_K_eV": {"H": -0.71}, "in_equilibrium_with": ["H₂ gas at 1000 K and 1 bar"]}}, "ground_state": {"method": "r²SCAN", "program": "our DFT code", "energy_above_hull_meV_per_atom": 0, "magnetic_order": "none"}, "notes_on_the_results": {"notes": ["Aligned by the mean electrostatic potential, HSE06's valence-band top lies 0.83 eV below r²SCAN's, and its conduction-band bottom 0.20 eV above r²SCAN's, whose gap is 5.49 eV with the supercell's settings. Unless it is said below, a deep level stays put while those edges move, so its depth changes by that edge's shift.", "The level (+1/−1) takes more than one electron at once (negative U), and there the charge 0 lies 0.64 eV higher.", "At a charge of +1, it has 1 O at 1.01 Å. At a charge of −1, it has 1 Si at 1.64 Å and 3 Na at 2.05 to 2.17 Å.", "H₂ is taken as no richer than at 1000 K and 1 bar, and all else is at 0 K. Steam and hydrogen's other gaseous compounds are counted only as solids at 0 K, so in a crystal that hydrogen reduces easily the true formation energy is higher. With the Fermi level less than 1.78 eV above the valence-band top its energy is below zero, so it would form until it had pushed the Fermi level back."]}, "run_times": {"this_property": ["Our DFT code, r²SCAN single point (32 atoms, 32 k-points): 15 s on 4 vCPUs (Intel Xeon 6975P-C).", "Our DFT code, HSE06 single point with band energies (32 atoms, 18 k-points, bands at 1 k-point): 2.2 min on 16 vCPUs (Intel Xeon).", "Our DFT code, r²SCAN single point with band energies (32 atoms, 72 k-points, bands at 4 k-points): 41 s on 4 vCPUs (Intel Xeon Platinum 8488C).", "Our DFT code, r²SCAN DFPT Γ-point phonons, permittivity and Born charges with their ground state (32 atoms, 32 k-points, further k-points of its own for the field's response): 40 s on 16 vCPUs (AMD EPYC).", "pydefect, finite-size charge corrections, 12 runs: 2 to 3 s each on 4 vCPUs (AMD EPYC), summing to 25 s.", "Its runs, timed or not, include those on the perfect crystal, and any on an element, but not those behind its hull of competing phases."]}}